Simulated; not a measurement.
{"material": "amorphous SiO₂/largely crystalline HfO₂ with an oxide layer of 50% Nb and 50% Ti", "family": "dipole layers between amorphous silica and largely crystalline hafnia", "design": {"dopant": "Nb", "codopant": "Ti", "share": 50}, "added_cations_1e14_per_cm2": {"Nb": 3.63, "Ti": 3.63}, "method": "Learned potentials made this structure. NEP89 quenched the two films, and PET-MAD relaxed them, and then, with every mass set to 25 u, melted the middle of the stack at 5000 K, held it at 3200 K for 4.5 ps, cooled it to 1400 K in 9 ps and then to 100 K, and relaxed it. r²SCAN at 500 eV (PAW, Γ point, dipole correction) then relaxed it for up to 12 steps, towards 0.12 eV/Å. Atoms tagged 0 stayed where the potentials put them, and those tagged 2 moved as one body. The undoped stacks' and crystalline oxides' values were calculated beforehand in the DFT code, with the same PAW files. A threshold shift is the vacuum step of a blank, which is the same stack with a layer of HfO₂, less this stack's.", "check_against_measurements": "This method missed its check: for six elements, differences between mean shifts were 0.32 V off, where 0.25 was allowed and predicting no change gives 0.44. That supports a large change's direction, and not its size. The other quantities are unchecked. No measured shift was compared for Nb. Measured with Ti alone, in other stacks: about +0.25 V for 1 nm of its oxide (Maeng et al., Applied Physics Letters 96, 082905, 2010).", "limits": "There is no silicon channel, gate metal or fixed charge, and the layer was put at the interface by hand. The potentials have no explicit long-range electrostatics. PET-MAD's energies favour large dipoles more than r²SCAN's do, so it probably exaggerates differences between layers. The slab's free faces can set its gap. The melt's height is fixed by an assumed volume for each oxide, which the added thickness mostly repeats.", "note": "This is one small glass. Its step scatters from glass to glass by 0.6 to 1.2 V, depending on the layer, so only the mean of many is a prediction. A state's shares are as the DFT code divides it among the atoms, and another division would give other shares.", "zero_of_the_shifts": "The blank only adds HfO₂ to HfO₂, which should shift nothing, yet its vacuum step lies 0.26 ± 0.05 V from that of the stack with no layer, for an unknown cause. So the zero of these shifts is unsure by about that much, and those from the blank were mostly more negative than the measured ones. This layer's mean shift is negative from the blank and positive from the stack with no layer, so the calculation doesn't show which way it moves a threshold.", "threshold_shift_of_all_cells_V": {"mean": -0.101, "standard_error": 0.06, "cells": 127, "mean_from_the_stack_with_no_layer": 0.162}, "r2SCAN": {"vacuum_step_hafnia_less_silica_eV": -1.246, "slab_gap_eV": 3.434, "highest_filled_state_shares": {"O": 0.95, "Si": 0.0, "Hf": 0.04, "Ti": 0.0, "Nb": 0.0}, "lowest_empty_state_shares": {"O": 0.21, "Si": 0.0, "Hf": 0.04, "Ti": 0.7, "Nb": 0.05}, "threshold_shift_V": 0.277, "largest_force_left_eV_per_angstrom": 0.083, "dopants": {"Nb": {"effective_coordination_number": 4.28, "oxygen_bond_angstrom": 1.887, "share_of_its_oxygens_on_Si": 0.12, "share_of_its_oxygens_on_Hf": 0.56}, "Ti": {"effective_coordination_number": 4.69, "oxygen_bond_angstrom": 1.884, "share_of_its_oxygens_on_Si": 0.28, "share_of_its_oxygens_on_Hf": 0.56}}, "Si_O_Si_bridges": 43, "oxygens_on_one_Si": 10, "O_O_bonds": 0}, "structure_from_the_learned_potentials": {"cell_angstrom": [10.5, 10.5, 30.0], "elements": "O O O Si O O Si O O Si Si Si O O Si Si O Si O Si O Si Si Si O O Si O Si O O O Si Si O O Si O O Si O O Si O O O O O O O O O O Si O Si Si O O Si O O O O O O O O Si O O O O Hf Hf O O O O O O O O Hf Hf O O Hf O O O Hf O O O O Hf Hf O O O O Hf O Hf O O O Hf O Hf Hf O O O O O Hf Hf Hf O O O Hf Hf O O Hf O Hf O O O Hf O Hf O O O O Hf O Hf O Ti Ti O O O O Nb O O Nb O O O O O Ti O O Ti O O O O Nb Nb O", "tags": "01101111001111000100001000001101110101111011110100001100111001111000101021211221222121121211111111222211122221221211122112212211122222112112221111111111111111111111111111", "positions_angstrom": [[9.99, 1.163, 5.649], [5.064, 8.144, 14.57], [3.317, 9.997, 13.801], [6.334, 0.602, 7.439], [10.263, 7.98, 9.614], [6.184, 4.798, 12.092], [7.632, 4.003, 12.027], [0.782, 9.164, 11.65], [8.33, 4.993, 8.141], [7.31, 4.896, 9.405], [0.182, 1.258, 9.343], [3.771, 7.463, 9.542], [7.798, 8.955, 10.312], [9.041, 4.746, 12.429], [10.016, 8.405, 8.029], [2.273, 7.023, 7.259], [2.165, 5.665, 6.361], [7.577, 7.611, 11.132], [5.89, 4.426, 8.725], [10.462, 2.546, 6.438], [2.137, 4.033, 8.43], [7.879, 7.685, 6.215], [1.417, 2.992, 14.178], [8.198, 4.75, 6.524], [9.816, 9.944, 7.528], [5.176, 10.099, 6.887], [4.969, 8.501, 7.109], [7.59, 0.715, 6.42], [6.466, 1.314, 12.886], [7.373, 6.331, 10.145], [8.616, 7.689, 7.653], [3.071, 3.934, 10.895], [0.144, 5.009, 12.067], [10.428, 7.833, 11.251], [2.608, 6.528, 8.784], [7.768, 3.713, 10.423], [9.007, 10.452, 6.203], [1.018, 4.252, 13.207], [0.478, 4.564, 10.54], [7.79, 0.051, 10.202], [7.027, 5.956, 14.385], [3.49, 7.952, 6.664], [3.888, 9.167, 15.072], [8.976, 7.601, 11.952], [9.238, 0.806, 10.001], [4.843, 1.505, 12.71], [8.546, 9.016, 5.452], [0.365, 9.302, 17.319], [6.987, 0.029, 8.804], [0.841, 7.789, 7.308], [8.214, 6.169, 5.682], [1.482, 3.083, 6.077], [4.473, 6.416, 10.522], [3.355, 0.828, 12.855], [6.249, 7.796, 6.371], [5.566, 3.624, 7.326], [1.734, 3.702, 9.974], [4.425, 10.203, 16.149], [1.164, 10.428, 9.346], [2.477, 4.132, 6.845], [10.492, 2.224, 8.021], [7.358, 2.694, 12.932], [6.352, 7.688, 12.177], [2.926, 8.624, 10.234], [4.045, 5.864, 13.144], [5.664, 2.043, 7.639], [4.088, 3.887, 6.698], [4.992, 8.235, 8.697], [1.92, 9.8, 10.658], [6.736, 4.058, 6.278], [1.13, 2.219, 10.24], [9.41, 3.754, 6.094], [3.586, 0.454, 22.534], [9.145, 0.447, 20.497], [2.173, 5.711, 23.019], [7.662, 1.933, 17.202], [8.517, 10.008, 18.704], [8.794, 2.212, 24.499], [8.796, 9.208, 24.5], [10.493, 2.314, 14.618], [1.058, 0.462, 22.734], [6.309, 3.963, 22.734], [0.736, 9.212, 24.546], [6.465, 5.72, 19.227], [10.09, 0.461, 24.126], [2.317, 3.382, 15.468], [7.502, 7.514, 19.061], [2.174, 9.211, 23.02], [0.158, 2.264, 17.375], [8.795, 5.713, 24.502], [0.19, 0.514, 19.219], [9.208, 4.066, 20.477], [7.668, 2.007, 20.616], [9.001, 7.522, 16.096], [2.57, 9.174, 20.917], [9.0, 4.196, 15.936], [3.85, 7.445, 20.388], [6.502, 2.454, 18.929], [8.837, 7.456, 22.542], [3.544, 9.209, 24.492], [8.838, 0.457, 22.543], [0.736, 2.212, 24.547], [1.175, 9.266, 19.284], [2.875, 8.138, 15.869], [3.687, 3.66, 16.855], [6.31, 0.464, 22.734], [3.584, 3.958, 22.536], [1.056, 3.961, 22.731], [4.837, 7.461, 24.121], [0.326, 4.182, 19.121], [7.426, 9.212, 23.027], [2.172, 2.212, 23.019], [7.665, 9.324, 20.883], [5.984, 2.212, 24.548], [2.405, 5.682, 20.665], [5.23, 4.089, 18.731], [7.696, 5.751, 20.921], [4.837, 0.46, 24.12], [10.09, 3.961, 24.125], [1.209, 2.212, 19.306], [2.451, 2.317, 20.937], [1.059, 7.46, 22.733], [6.311, 7.463, 22.736], [3.86, 3.894, 20.383], [4.837, 3.961, 24.12], [5.984, 5.711, 24.548], [4.971, 5.711, 20.688], [6.164, 0.607, 16.288], [4.991, 2.215, 20.462], [7.424, 2.212, 23.026], [3.542, 2.209, 24.49], [3.544, 5.712, 24.491], [0.737, 5.71, 24.546], [10.09, 7.46, 24.125], [2.634, 0.424, 18.997], [9.029, 7.524, 20.474], [3.586, 7.457, 22.535], [6.922, 9.313, 17.074], [10.28, 9.147, 20.801], [8.835, 3.96, 22.543], [7.425, 5.712, 23.028], [5.984, 9.214, 24.547], [4.043, 0.369, 20.342], [10.462, 7.376, 18.961], [1.028, 5.884, 19.334], [6.728, 9.282, 19.009], [2.05, 5.602, 17.587], [6.921, 5.757, 17.167], [5.1, 2.308, 16.735], [9.041, 0.261, 15.806], [9.104, 9.299, 16.91], [6.642, 0.652, 14.348], [5.086, 9.06, 20.192], [9.384, 2.272, 16.181], [10.199, 2.31, 20.747], [5.816, 0.483, 18.77], [4.828, 6.988, 18.466], [7.026, 0.588, 11.531], [7.811, 4.09, 19.023], [5.607, 6.783, 13.55], [2.307, 1.93, 13.356], [2.845, 3.318, 18.643], [4.372, 5.013, 11.608], [2.497, 7.692, 18.862], [0.663, 6.558, 11.958], [10.214, 5.824, 20.816], [4.294, 5.485, 16.242], [8.107, 5.856, 15.874], [3.383, 6.829, 17.165], [2.857, 0.37, 11.396]]}, "structure_after_r2SCAN": {"cell_angstrom": [10.5, 10.5, 30.0], "elements": "O O O Si O O Si O O Si Si Si O O Si Si O Si O Si O Si Si Si O O Si O Si O O O Si Si O O Si O O Si O O Si O O O O O O O O O O Si O Si Si O O Si O O O O O O O O Si O O O O Hf Hf O O O O O O O O Hf Hf O O Hf O O O Hf O O O O Hf Hf O O O O Hf O Hf O O O Hf O Hf Hf O O O O O Hf Hf Hf O O O Hf Hf O O Hf O Hf O O O Hf O Hf O O O O Hf O Hf O Ti Ti O O O O Nb O O Nb O O O O O Ti O O Ti O O O O Nb Nb O", "tags": "01101111001111000100001000001101110101111011110100001100111001111000101021211221222121121211111111222211122221221211122112212211122222112112221111111111111111111111111111", "positions_angstrom": [[9.99, 1.163, 5.649], [5.195, 8.405, 14.544], [3.452, 10.246, 13.755], [6.334, 0.602, 7.439], [10.281, 8.035, 9.612], [6.252, 4.81, 12.074], [7.717, 4.059, 11.996], [0.784, 9.28, 11.626], [8.33, 4.993, 8.141], [7.31, 4.896, 9.405], [0.208, 1.307, 9.357], [3.763, 7.478, 9.546], [7.839, 8.966, 10.267], [9.117, 4.825, 12.383], [10.016, 8.405, 8.029], [2.273, 7.023, 7.259], [2.165, 5.665, 6.361], [7.594, 7.638, 11.106], [5.89, 4.426, 8.725], [10.462, 2.546, 6.438], [2.137, 4.033, 8.43], [7.879, 7.685, 6.215], [1.6, 3.206, 14.113], [8.198, 4.75, 6.524], [9.816, 9.944, 7.528], [5.176, 10.099, 6.887], [4.969, 8.501, 7.109], [7.59, 0.715, 6.42], [6.552, 1.405, 12.824], [7.396, 6.338, 10.146], [8.616, 7.689, 7.653], [3.132, 3.977, 10.89], [0.213, 5.134, 12.034], [10.436, 7.939, 11.245], [2.608, 6.528, 8.784], [7.822, 3.725, 10.402], [9.007, 10.452, 6.203], [1.142, 4.452, 13.165], [0.566, 4.681, 10.522], [7.828, 0.062, 10.177], [7.163, 6.203, 14.276], [3.49, 7.952, 6.664], [4.028, 9.448, 15.027], [8.985, 7.669, 11.949], [9.27, 0.819, 9.985], [4.954, 1.674, 12.552], [8.546, 9.016, 5.452], [0.547, 9.681, 17.218], [6.987, 0.029, 8.804], [0.841, 7.789, 7.308], [8.214, 6.169, 5.682], [1.482, 3.083, 6.077], [4.482, 6.449, 10.537], [3.465, 1.018, 12.745], [6.249, 7.796, 6.371], [5.566, 3.624, 7.326], [1.783, 3.752, 9.987], [4.556, 10.461, 16.136], [1.218, 10.506, 9.328], [2.477, 4.132, 6.845], [10.492, 2.224, 8.021], [7.5, 2.742, 12.9], [6.338, 7.76, 12.111], [2.924, 8.651, 10.238], [4.141, 5.958, 13.153], [5.664, 2.043, 7.639], [4.088, 3.887, 6.698], [4.992, 8.235, 8.697], [1.958, 9.871, 10.643], [6.736, 4.058, 6.278], [1.109, 2.296, 10.272], [9.41, 3.754, 6.094], [3.853, 0.852, 22.409], [9.406, 0.843, 20.369], [2.44, 6.109, 22.894], [7.815, 2.291, 17.064], [8.75, 10.434, 18.581], [9.061, 2.61, 24.374], [9.063, 9.606, 24.375], [10.695, 2.516, 14.563], [1.325, 0.859, 22.609], [6.576, 4.36, 22.609], [1.004, 9.61, 24.421], [6.71, 6.112, 19.098], [10.357, 0.858, 24.001], [2.525, 3.649, 15.365], [7.747, 7.906, 18.96], [2.442, 9.609, 22.894], [0.306, 2.655, 17.303], [9.062, 6.11, 24.376], [0.454, 0.907, 19.108], [9.447, 4.454, 20.35], [7.929, 2.402, 20.479], [9.168, 7.897, 15.914], [2.831, 9.566, 20.783], [9.199, 4.538, 15.796], [4.1, 7.829, 20.269], [6.726, 2.849, 18.803], [9.105, 7.853, 22.416], [3.811, 9.607, 24.367], [9.105, 0.854, 22.418], [1.003, 2.61, 24.422], [1.438, 9.665, 19.141], [2.98, 8.431, 15.783], [3.885, 4.032, 16.738], [6.577, 0.861, 22.608], [3.852, 4.356, 22.411], [1.324, 4.359, 22.606], [5.105, 7.859, 23.996], [0.546, 4.576, 18.999], [7.693, 9.61, 22.902], [2.44, 2.61, 22.893], [7.935, 9.715, 20.762], [6.251, 2.609, 24.422], [2.667, 6.064, 20.56], [5.463, 4.485, 18.596], [7.969, 6.136, 20.786], [5.104, 0.858, 23.994], [10.357, 4.358, 24.0], [1.438, 2.616, 19.186], [2.7, 2.704, 20.812], [1.326, 7.858, 22.608], [6.578, 7.86, 22.61], [4.107, 4.282, 20.259], [5.105, 4.359, 23.995], [6.252, 6.108, 24.423], [5.233, 6.101, 20.572], [6.278, 0.904, 16.253], [5.242, 2.61, 20.336], [7.692, 2.61, 22.9], [3.81, 2.607, 24.364], [3.812, 6.11, 24.366], [1.005, 6.108, 24.42], [10.357, 7.858, 24.0], [2.898, 0.797, 18.861], [9.293, 7.904, 20.348], [3.854, 7.855, 22.409], [7.123, 9.656, 17.017], [10.542, 9.526, 20.645], [9.102, 4.357, 22.418], [7.692, 6.11, 22.902], [6.251, 9.611, 24.422], [4.288, 0.759, 20.215], [10.681, 7.719, 18.815], [1.266, 6.27, 19.247], [6.971, 9.672, 18.944], [2.351, 5.898, 17.509], [7.176, 6.145, 17.044], [5.259, 2.645, 16.644], [9.185, 0.607, 15.687], [9.291, 9.661, 16.786], [6.658, 0.777, 14.3], [5.344, 9.442, 20.11], [9.55, 2.626, 16.087], [10.451, 2.709, 20.632], [6.021, 0.854, 18.657], [5.065, 7.378, 18.353], [7.1, 0.606, 11.516], [8.037, 4.469, 18.9], [5.645, 6.969, 13.573], [2.474, 2.166, 13.251], [3.092, 3.666, 18.535], [4.435, 5.052, 11.639], [2.715, 8.033, 18.75], [0.697, 6.689, 11.946], [10.491, 6.21, 20.724], [4.538, 5.846, 16.102], [8.32, 6.213, 15.717], [3.616, 7.169, 17.06], [2.91, 0.457, 11.343]]}, "run_times": ["melt and quench of 2 cells with the learned potential PET-MAD, 64 runs (170 atoms): 3,146 to 6,176 s each on 4 vCPUs (AMD EPYC, Intel Xeon).", "r²SCAN relaxation, 128 runs (170 atoms): 121 to 944 s each on 16 vCPUs (AMD EPYC, Intel Xeon).", "HSE06 single point, 4 runs (170 atoms): 525 to 1,645 s each on 16 vCPUs (AMD EPYC, Intel Xeon)."]}